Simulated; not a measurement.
{"formula": "CsClF2", "space_group": "Pnnm", "property": "relaxed structure and formation energy", "method": {"name": "r²SCAN", "program": "dft", "known_error": "On oxides and halides in our tests, it missed measured formation enthalpies by 0.07 eV per atom and volumes by 1% on average. Its competing phases and elements may have used any of our builds. Put on one zero, their energies agreed within 0.13 meV per atom in nine of ten, but about one magnetic run in fifty ended in another state."}, "notes": ["The hull is built from a list of measured and predicted phases of these elements, in the same method. Most of those were relaxed by a learned potential and then loosely by DFT, which in a few left the potential's cell as it was.", "The formation energy is relative to bcc Cs, Cl₂ molecules and F₂ molecules.", "The gap of a halide in r²SCAN is typically 25 to 35% too narrow, by our tests."], "values": {"formation_energy_eV_per_atom": -1.838, "energy_above_hull_meV_per_atom": 17, "cohesive_energy_eV_per_atom": 2.77, "band_gap_eV": 4.29, "gap_is_direct": false, "least_direct_gap_eV": 4.37, "density_g_per_cm3": 3.25, "volume_Å3_per_atom": 26.38, "magnetic_order": "none", "dimensions_of_bonding": 3, "is_polar": false, "nearest_neighbours_Å": {"Cl–F": 1.87, "Cs–F": 3.03}, "neighbours": {"Cs": "6 F (2 at 3.03 and 4 at 3.05 Å) [CsF₆ octahedron, angles 70 to 110°]", "Cl": "2 F at 1.87 Å (180° apart)", "F": "1 Cl at 1.87 Å and 3 Cs (1 at 3.03 and 2 at 3.05 Å)"}, "lowest_mixture_of_other_formulas": [{"formula": "CsClF4", "space_group": "C2/c", "share_of_atoms": 0.5, "formation_energy_eV_per_atom": -1.559, "structure_is_from": "Alexandria"}, {"formula": "CsClF", "space_group": "I4/mmm", "share_of_atoms": 0.5, "formation_energy_eV_per_atom": -2.007, "structure_is_by_analogy": true}], "energy_above_that_mixture_meV_per_atom": -55}, "structure": {"cell": {"a": 5.541, "b": 7.644, "c": 4.983}, "sites": [["Cs", "2a", 0, 0, 0], ["Cl", "2c", 0, 0.5, 0], ["F", "4g", 0.2635, 0.3472, 0]], "relaxed_in": "r²SCAN", "before_relaxation": {"source": "a calculated one from the Alexandria database", "space_group": "P2_1/c", "cell": {"a": 4.84, "b": 7.589, "c": 7.648, "beta": 126.61}, "sites": [["Cs", "2a", 0, 0, 0], ["Cl", "2c", 0, 0, 0.5], ["F", "4e", 0.2636, 0.1461, 0.748]]}}, "notes_on_the_results": {"notes": ["DFT reaches this structure both by itself and after a learned potential has taken the relaxation's first steps. No distortion of lower symmetry was looked for, except any that an order of spins or orbitals brings, so the crystal may be unstable against one.", "The crystal's relaxation began in space group P2_1/c with 8 atoms in the primitive cell, and ended within 0.03 Å of the higher symmetry of space group Pnnm.", "The crystal lies 17 meV per atom above another structure of this formula, one from Alexandria in space group R-3m. That structure has a formation energy of −1.855 eV per atom and 22.0 Å³ per atom, and is listed with 4 atoms in its primitive cell. On its own mesh of k-points, that structure's gap is 4.1 eV in r²SCAN.", "No moments survive from a start with parallel spins.", "The band gap is indirect, from Γ to a point near k = (0.35, 0, 0). The least direct gap lies at a point near k = (0.28, 0, 0). Here k is in the reciprocal axes of the conventional cell."]}, "run_times": {"relaxation_and_ground_state": ["The learned potential PET-MAD, first guess at the structure, which DFT may not use (8 atoms): 13 s on 4 vCPUs (Intel Xeon).", "r²SCAN single point, 2 runs (8 atoms, spin-polarised): 11 s (48 k-points) and 16 s (40 k-points) on 4 vCPUs (Intel Xeon).", "r²SCAN relaxation, 4 runs (8 atoms): from 10 s (36 k-points, 2 steps) to 17 s (48 k-points, 6 steps) on 4 vCPUs (Intel Xeon), summing to 58 s.", "r²SCAN relaxation (8 atoms, 180 k-points, 2 steps): 10 s on 16 vCPUs (Intel Xeon).", "r²SCAN single point with band energies, 3 runs (8 atoms, 54 k-points): from 8 s (bands at 10 k-points) to 14 s (bands at 100 k-points) on 4 vCPUs (Intel Xeon), summing to 32 s.", "Together these used 11 vCPU-minutes."]}}